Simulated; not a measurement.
{"formula": "MgZn4O5", "space_group": "P3m1", "property": "point defect", "of": {"defect": "interstitial Zn"}, "method": {"name": "r²SCAN supercell at one k-point, searched from several starting structures in PBEsol, relaxed in VASP, given its energies by single points in our DFT code, corrected for its size, and set against HSE06's band edges", "program": "VASP 6.6.1 for the supercells' structures, with our DFT code for their energies, our DFT code for the band edges and the permittivity, and pydefect 0.10.1 for the correction", "known_error": "This sort of defect wasn't checked systematically, but donors' levels deeper than 0.1 eV were 0.4 eV from measured ones on average, and anion vacancies' 0.6 eV; formation energies were 0.5 eV off for Schottky and Frenkel pairs, nearly all in halides, and a like calculation of neutral oxygen vacancies was 0.8 eV off. All those tests but the oxygen vacancies' had VASP's energies for the supercells, and not our DFT code's. The cells weren't relaxed again in our DFT code, which would usually change the energies only slightly."}, "notes": ["Charges from +2 to 0 were calculated, in a supercell of 180 atoms whose images lie 9.7 Å apart. There, at one mean-value k-point, away from Γ, VASP relaxed six defect structures with PBEsol, and then, with r²SCAN, the best at each charge that the defect held. A relaxation stops, often at its first step in the second functional, once it is predicted to gain under 4 meV more in the first or 8 meV in the second, and that gain is counted. One that runs out of steps may have up to 50 meV left. The size correction (after Kumagai and Oba) uses a static permittivity of 8.1 to 8.7 by axis.", "Only its likeliest places were calculated, so a lower one may have been missed. Only the nearest neighbours are listed, so longer bonds may be left out. HSE06 often makes so wide a gap too narrow, by a few tenths of an eV or, in the widest, by over 2 eV, so levels may lie further from one edge or both than is given, and one just inside the true gap may be missed. The edges' error also passes into the formation energies of charged states, and of those with a shallow or localised carrier.", "The remaining notes are on the crystal's structure and ground state.", "The gap of an oxide of Zn, Cd, In or tetravalent Sn in r²SCAN is often half the real one."], "caution": "Some of these results are doubtful; see the notes after them.", "structure": {"cell": {"a": 3.245, "c": 25.895}, "sites": [["Mg", "1a", 0, 0, 0], ["Mg", "1a", 0, 0, 0.1993], ["Zn", "1a", 0, 0, 0.3981], ["Zn", "1a", 0, 0, 0.5985], ["Zn", "1a", 0, 0, 0.799], ["Zn", "1b", "1/3", "2/3", 0.0984], ["Zn", "1b", "1/3", "2/3", 0.2978], ["Zn", "1b", "1/3", "2/3", 0.4983], ["Zn", "1b", "1/3", "2/3", 0.6988], ["Zn", "1b", "1/3", "2/3", 0.8992], ["O", "1a", 0, 0, 0.1229], ["O", "1a", 0, 0, 0.3215], ["O", "1a", 0, 0, 0.522], ["O", "1a", 0, 0, 0.7224], ["O", "1a", 0, 0, 0.9235], ["O", "1b", "1/3", "2/3", 0.0221], ["O", "1b", "1/3", "2/3", 0.2214], ["O", "1b", "1/3", "2/3", 0.4218], ["O", "1b", "1/3", "2/3", 0.6222], ["O", "1b", "1/3", "2/3", 0.8227]], "relaxed_in": "r²SCAN", "starting_structure": "a calculated one from the Materials Project"}, "values": {"host_band_gap_eV": 2.73, "stable_charges": [2, 1], "further_charges_may_be_stable": true, "transition_levels": [{"charges": "+2/+1", "above_valence_band_eV": null, "below_conduction_band_eV": null}], "formation_energy_with_fermi_level_at_valence_band_top_eV": {"+2": -1.75, "+1": null}, "formation_energy_with_fermi_level_in_mid_gap_eV": 0.98, "growth_for_these_energies": {"favours_the_defect": "most", "chemical_potentials_from_elements_at_0_K_eV": {"Zn": 0.0}, "in_equilibrium_with": ["the phases into which the crystal would decompose, in its place", "elemental Zn"]}, "opposite_growth": {"chemical_potentials_from_elements_at_0_K_eV": {"Zn": -2.17}, "in_equilibrium_with": ["the phases into which the crystal would decompose, in its place", "O₂ gas at 1000 K and 1 bar", "solid ZnO from the Materials Project"], "adds_to_formation_energy_eV": 2.17}}, "ground_state": {"method": "r²SCAN", "program": "our DFT code", "energy_above_hull_meV_per_atom": 22, "magnetic_order": "none"}, "notes_on_the_results": {"notes": ["Aligned by the mean electrostatic potential, HSE06's valence-band top lies 0.92 eV below r²SCAN's, and its conduction-band bottom 0.35 eV above r²SCAN's, whose gap is 1.45 eV with the supercell's settings. Unless it is said below, a deep level stays put while those edges move, so its depth changes by that edge's shift.", "The formation energies and levels are from single points in our DFT code with r²SCAN, at the same k-point, on the structures that VASP relaxed: the perfect cell's and the defect's at charges of +2, +1 and 0. The elements' energies are our DFT code's too, as the chemical potentials are. The structures, the spins, the orbitals that decide which states count and the band masses are VASP's. So are r²SCAN's own gap and band edges above.", "The level (+2/+1) isn't settled: at a charge of +1, not every starting structure settled in the search for a distortion that traps its electron. It isn't known whether the defect can turn negative.", "At a charge of +2, it has 6 O at 2.00 to 2.43 Å and 2 Zn at 2.44 Å.", "These energies put the crystal 22 meV per atom above its competing phases of other formulas, which is within the functional's error, so it is taken as level with them, which narrows the chemical potentials' range or fixes them.", "These further numbers aren't settled. By r²SCAN's own states, at +2, +1 and 0, (+2/+1) lies 0.08 eV inside the conduction band, and (+1/0) lies 0.27 eV inside the conduction band. A carrier in a wide orbital is counted from its band edge there, and moves with it from r²SCAN to HSE06. The energy of so spread an electron depends on the cell. At its one k-point, the perfect crystal's lowest empty level lies 0.63 eV above the conduction-band bottom.", "Whether a charge more negative than +1 is stable isn't known, since that turns on an energy that this method can't give.", "These numbers aren't settled, and are only for information. With the Fermi level at the valence-band top, the formation energy came out at 0.76 eV or less at a charge of +1 and 3.43 eV or less at 0. A bound isn't a run's energy, but that of the next charge with a weakly bound carrier added.", "O₂ is taken as no richer than at 1000 K and 1 bar, and all else is at 0 K. With the Fermi level less than 0.87 eV above the valence-band top its energy is below zero, so it would form until it had pushed the Fermi level back."]}, "run_times": {"this_property": ["Our DFT code, r²SCAN single point (20 atoms, 49 k-points): 9 s on 4 vCPUs (AMD EPYC).", "Our DFT code, HSE06 single point (20 atoms, 144 k-points): 2.2 min on 16 vCPUs (AMD EPYC).", "Our DFT code, r²SCAN single point with band energies (20 atoms, 144 k-points, bands at 4 k-points): 19 s on 4 vCPUs (AMD EPYC).", "Our DFT code, r²SCAN DFPT Γ-point phonons, permittivity and Born charges with their ground state (20 atoms, 144 k-points, further k-points of its own for the field's response): 92 s on 16 vCPUs (AMD EPYC).", "pydefect, finite-size charge corrections, 6 runs: 2 to 5 s each on 4 vCPUs (Intel Xeon), summing to 20 s.", "Our DFT code, r²SCAN single point, 4 runs (1 k-point): from 3.4 min (181 atoms) to 9.6 min (181 atoms, spin-polarised, charged cell) on 4 vCPUs (Intel Xeon), summing to 22 min.", "Its runs, timed or not, include those on the perfect crystal, and any on an element, but not those behind its hull of competing phases."]}}